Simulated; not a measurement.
{"material": "amorphous Fe₇₅Ta₁₆W₉", "nominal_atomic_percent": {"Fe": 75.0, "Ta": 16.0, "W": 9.0}, "how_its_cells_were_made": "The learned potential PET-OMat-S 1.0 cooled 4 melts of about 100 atoms (starting temperature 1800 to 2000 K) at 14 to 43 K/ps, with its pressure corrected to DFT's, to 45% of their starting temperature, and then to 300 K in a few ps. VASP, in r²SCAN at one k-point, with collinear spin from a ferromagnetic start, then relaxed each glass's atoms and volume at 0 K. So fast a quench leaves more disorder than a real glass has, and the composition may really crystallise or unmix.", "cell": "Number 2 of 4. One cell's values scatter about the glass's.", "atoms_in_the_cell": {"Fe": 75, "Ta": 16, "W": 9}, "structure": {"method": "A learned potential's quench, relaxed in r²SCAN by VASP.", "cubic_cell_side_angstrom": 10.969, "positions_angstrom": {"Fe": [[1.55, 9.06, 8.05], [1.05, 6.71, 0.79], [6.36, 2.08, 3.68], [2.03, 8.82, 0.01], [9.75, 10.89, 2.77], [7.72, 3.91, 5.26], [1.1, 10.91, 1.8], [2.88, 4.84, 7.48], [0.1, 7.9, 9.56], [0.38, 1.26, 4.25], [10.56, 7.44, 2.8], [8.83, 1.94, 3.96], [10.25, 3.66, 4.4], [7.85, 4.31, 2.98], [6.75, 9.23, 9.53], [5.57, 1.19, 1.31], [2.82, 2.45, 8.24], [3.08, 10.36, 6.78], [6.87, 6.16, 4.25], [0.53, 3.48, 8.75], [3.18, 4.43, 5.0], [4.86, 10.64, 3.0], [1.17, 5.94, 5.4], [2.03, 8.45, 2.57], [7.92, 8.82, 7.11], [1.67, 5.89, 3.02], [8.16, 6.69, 2.24], [3.97, 2.25, 3.71], [6.13, 7.48, 8.08], [5.32, 0.19, 9.9], [9.52, 7.13, 0.37], [3.0, 0.1, 9.16], [0.95, 1.03, 7.91], [2.71, 4.49, 9.95], [7.6, 0.21, 0.02], [10.0, 0.49, 0.56], [4.83, 3.72, 8.55], [6.75, 5.27, 8.96], [2.67, 1.75, 5.79], [0.62, 10.46, 9.92], [10.82, 9.05, 1.06], [4.21, 8.38, 1.66], [4.21, 9.15, 4.77], [4.74, 0.54, 5.38], [0.63, 5.96, 7.83], [10.15, 3.21, 0.08], [10.9, 2.23, 2.12], [5.44, 4.3, 3.97], [7.1, 1.39, 5.78], [5.8, 5.85, 2.05], [0.18, 9.47, 3.92], [6.58, 10.08, 5.14], [0.82, 10.58, 6.01], [1.43, 4.09, 0.91], [9.76, 4.83, 6.75], [5.98, 7.84, 5.64], [3.46, 6.44, 0.61], [1.48, 3.48, 3.55], [5.91, 9.73, 0.84], [2.48, 1.92, 1.91], [10.81, 5.41, 10.17], [4.99, 1.36, 7.87], [7.91, 6.37, 6.46], [1.9, 8.37, 5.13], [5.0, 2.9, 5.98], [5.35, 9.76, 7.29], [6.18, 8.32, 2.95], [5.91, 3.42, 1.65], [5.15, 4.73, 10.86], [10.14, 10.27, 7.79], [2.23, 6.87, 9.35], [8.31, 9.02, 1.44], [3.97, 2.32, 10.59], [9.14, 4.15, 8.98], [4.47, 6.11, 9.05]], "Ta": [[9.22, 10.66, 5.4], [6.66, 2.49, 10.13], [4.02, 6.71, 3.94], [9.13, 9.51, 9.94], [3.45, 7.48, 6.94], [5.41, 5.4, 6.47], [8.0, 4.82, 0.32], [4.18, 8.71, 9.64], [7.45, 0.26, 8.01], [10.48, 8.0, 6.37], [9.58, 1.51, 9.32], [9.7, 2.09, 6.56], [8.41, 8.36, 4.3], [7.26, 3.23, 7.56], [6.41, 7.23, 0.01], [8.8, 6.75, 8.85]], "W": [[10.27, 4.92, 1.98], [2.51, 10.81, 3.95], [8.22, 2.21, 1.54], [7.34, 10.87, 2.86], [3.41, 10.77, 0.78], [1.32, 1.78, 10.59], [9.53, 5.9, 4.49], [3.6, 4.31, 2.11], [1.03, 3.5, 6.26]]}}, "density": {"method": "The volume that VASP's r²SCAN gave after the learned potential's quench.", "known_error": "Against 31 measured amorphous metals it was 3% high on average, and its root-mean-square error in a change was 9%.", "g_per_cm3": 11.0}}